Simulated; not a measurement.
{"formula": "BaDy2PdO5", "space_group": "P4/mbm", "property": "Seebeck coefficient against doping and temperature", "of": {"carriers": "electrons"}, "method": {"name": "Boltzmann equation at a constant relaxation time, on r²SCAN's bands with spin–orbit coupling", "program": "VASP 6.6.1 and BoltzTraP2 26.3.1", "known_error": "In our only tests with gaps over 1 eV in r²SCAN, on three oxides and TiCoSb, whose gaps reach 2.2 eV, it fell short of all 14 measured coefficients, typically by a third."}, "notes": ["The bands are VASP's, with its own PAW files, since our DFT code can't give spin–orbit coupling with the PAW files that we made to hold 4f in the core. So their gap without the coupling can differ from the ground state's.", "BoltzTraP2 interpolated the bands from 109 k-points that symmetry leaves distinct, and misses further points near the edges by about 1 meV.", "Each mass is that of one parabolic band with as many electrons and the same conductivity or Seebeck coefficient.", "The values without an axis are for grains of all orientations side by side.", "While one sign of carrier conducts, the coefficient depends on how the relaxation time changes with energy, and not on its length. The second set of values has scattering in proportion to the density of states, which in doped crystals missed measurements by more, nearly always falling short, and sometimes had the wrong sign.", "Doping only moves the Fermi level in the static crystal's bands, which is crude at 10²¹ per cm³. Phonon drag and polarons are left out, and whether the crystal can be so doped or so heated isn't calculated.", "The remaining notes are on the crystal's structure and ground state.", "Dy is calculated as trivalent, with its 4f electrons held in the core, so their moment and levels are left out. Its PAW file is pslibrary's, regenerated with an added f projector that was set by agreement with VASP.", "The gap in r²SCAN is usually too narrow, but the 4f levels that are left out, above all Pr's and Tb's, can really lie inside a wide gap, and make the real one narrower still."], "caution": "Some of these results are doubtful; see the notes after them.", "values": {"net_doping_per_cm3": [1e+18, 1e+19, 1e+20, 1e+21], "seebeck_coefficient_microvolt_per_K": {"300 K": [-744, -546, -348, -155], "600 K": [-798, -599, -401, -202], "900 K": [-817, -618, -420, -218]}, "seebeck_coefficient_with_scattering_by_density_of_states_microvolt_per_K": {"300 K": [-710, -512, -316, -133], "600 K": [-785, -586, -388, -193], "900 K": [-811, -613, -414, -215]}, "seebeck_coefficient_by_axis_microvolt_per_K": {"a": {"300 K": [-718, -519, -321, -122], "600 K": [-755, -556, -358, -153], "900 K": [-772, -573, -374, -170]}, "c": {"300 K": [-761, -562, -365, -172], "600 K": [-815, -616, -418, -219], "900 K": [-830, -632, -433, -232]}}, "conductivity_over_relaxation_time_1e18_per_ohm_m_s": {"300 K": [0.008, 0.08, 0.8, 7.2], "600 K": [0.006, 0.06, 0.6, 5.6], "900 K": [0.0048, 0.048, 0.47, 4.5]}, "conductivity_over_relaxation_time_by_axis_1e18_per_ohm_m_s": {"a": {"300 K": [0.0046, 0.046, 0.45, 3.7], "600 K": [0.0026, 0.026, 0.26, 2.2], "900 K": [0.0017, 0.017, 0.16, 1.4]}, "c": {"300 K": [0.015, 0.15, 1.5, 14], "600 K": [0.013, 0.13, 1.3, 12], "900 K": [0.011, 0.11, 1.1, 11]}}, "fermi_level_above_the_conduction_band_bottom_eV": {"300 K": [-0.17, -0.11, -0.05, 0.02], "600 K": [-0.39, -0.27, -0.15, -0.02], "900 K": [-0.62, -0.44, -0.26, -0.07]}, "conductivity_mass_in_electron_masses": {"300 K": [3.5, 3.5, 3.5, 3.9], "600 K": [4.7, 4.7, 4.7, 5.0], "900 K": [5.9, 5.9, 5.9, 6.3]}, "seebeck_mass_in_electron_masses": {"300 K": [7.0, 7.0, 6.9, 6.4], "600 K": [5.3, 5.3, 5.2, 4.9], "900 K": [4.1, 4.1, 4.0, 3.7]}, "highest_power_factor_over_relaxation_time_1e10_W_per_m_K2_s": {"300 K": 18, "600 K": 23, "900 K": 21}, "doping_at_that_power_factor_per_cm3": {"300 K": 8e+20, "600 K": 1e+21, "900 K": 1e+21}, "seebeck_coefficient_at_that_power_factor_microvolt_per_K": {"300 K": -177, "600 K": -202, "900 K": -218}, "gap_of_these_bands_eV": 2.48}, "structure": {"cell": {"a": 6.512, "c": 5.855}, "sites": [["Ba", "2a", 0, 0, 0], ["Dy", "4h", 0.1731, 0.6731, 0.5], ["Pd", "2d", 0, 0.5, 0], ["O", "2b", 0, 0, 0.5], ["O", "8k", 0.3591, 0.8591, 0.259]], "relaxed_in": "r²SCAN", "starting_structure": "a measured one from the Crystallography Open Database"}, "ground_state": {"method": "r²SCAN", "program": "our DFT code", "energy_above_hull_meV_per_atom": 0, "magnetic_order_without_4f_moments": "none"}, "notes_on_the_results": {"notes": ["The bands have a gap of 2.48 eV, against a gap of 2.49 eV without spin–orbit coupling. The 4f electrons of Dy are held in the core. That leaves out their moments, which would scatter the carriers, and their levels, which may lie in the gap and trap them.", "Within 0.3 eV of their bottom, the conduction bands have minima at a point near k = (0.28, 0.28, 0.5) (4 valleys) and at R (2 valleys, 0.02 eV higher). Here k is in the reciprocal axes of the conventional cell. Valleys with a barrier of under 15 meV between them count as one.", "The highest power factor is sought among the dopings of 10¹⁷ to 10²¹ per cm³ that give the coefficient the carriers' own sign, and leave the Fermi level within 0.5 eV of the gap. At 600 and 900 K it is still rising at one of those limits."]}, "run_times": {"this_property": ["VASP, r²SCAN single point, 2 runs (18 atoms): 2.0 min (24 k-points, light settings) and 5.2 min (5×5×5 k-mesh) on 4 vCPUs (Intel Xeon).", "VASP, r²SCAN single point with band energies (18 atoms, 36 k-points, bands at 97 k-points): 18 min on 4 vCPUs (Intel Xeon).", "VASP, r²SCAN+SOC single point with band energies, 2 runs (18 atoms, 36 k-points): 24 min (bands at 26 k-points) and 78 min (bands at 123 k-points) on 16 vCPUs (AMD EPYC).", "BoltzTraP2, band interpolation and Boltzmann transport (18 atoms, 14 bands, 109 irreducible k-points): 6 s on 4 vCPUs (AMD EPYC).", "BoltzTraP2, band interpolation and search for valleys (18 atoms, 14 bands, 109 irreducible k-points): 2 s on 4 vCPUs (AMD EPYC).", "Together these used 29 vCPU-hours."]}}